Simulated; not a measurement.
{"property": "core-level binding energies and their shifts (XPS)", "surface": "amorphous HfO₂ with 6.7 OH per nm²", "species": "Mo(NMe2)4 (tetrakis(dimethylamido)molybdenum), adsorbed whole. 1 of its N is bonded to 1 Hf of the surface; its Mo is bonded to 2 O of the surface. It accepts 1 hydrogen bond.", "series": ["Core levels after adsorption of compounds of Mo on amorphous HfO₂ with 6.7 OH per nm², changing the ligands", "Core levels after adsorption of the compounds M(NMe2)4 on amorphous HfO₂ with 6.7 OH per nm², changing the central atom M", "Core levels after adsorption of Mo(NMe2)4 on hydroxylated amorphous oxides, changing the oxide"], "slab": "The slab was cut from a glass that the learned potential PET-MAD-S 1.6 quenched from the melt, and that r²SCAN+rVV10 relaxed to zero stress. Its lower part is held, and carries three split water molecules. That potential placed the water, and annealed the slab, and r²SCAN+rVV10 then chose among several forms. Here its cell has 63 O, 28 Hf, 38 H, Mo, 8 C and 4 N in all, on 1.19 nm², which makes 0.84 of the added species per nm². This is one patch of 1.2 nm² of one glass, whose sites differ from each other and from other patches'.", "definition": "A binding energy is the energy that takes one electron out of that atom's core shell, with the other electrons relaxed and the nuclei held, as in the main line of an X-ray photoelectron spectrum (XPS). It counts from the clean face's vacuum level, with the substrate's own lines held where they are on the clean face, as spectra are aligned in practice. A measured spectrum counts from the sample's Fermi level, and so lies several eV lower, so it's the distances between the lines here, the substrate's included, that compare with one. A shift is this line less the other, so that a positive one is a higher binding energy. Its initial-state part is the change in the depth of the shell's Kohn–Sham level without a hole, and its final-state part is the rest, which is negative where the hole is better screened. Satellites, multiplets and vibrations are left out.", "method": "Plane-wave PAW DFT in VASP 6.6.1, in r²SCAN, HSE06 and PBEsol, all on that one structure, with a cutoff of 450 eV, real-space projectors, Gaussian smearing of 0.05 eV, the Γ point, and the Coulomb kernel cut off across the vacuum. The PAW files are O, Hf_sv_GW, H, Mo_sv, C and N_GW. Each energy is the difference of two self-consistent total energies, with and without the hole (ΔSCF). The hole is spherical and has no spin, and the rest of the core is frozen. The runs have no spin. The electron leaves the slab. Our own classical correction turns the thin slab, with a hole in every cell, into a thick solid with one hole. It treats the hole as a charge in a layered dielectric (after Komsa and Pasquarello, Phys. Rev. Lett. 110, 095505, 2013), whose permittivity is the slab's own answer to a field in r²SCAN. With a hole the bands' fillings are held, with few or no empty bands, so VASP's warnings of too few bands and of their order are expected. The energy is minimised until a step gains under 3 meV, or for at most 16 steps (twice, if those still gain over 30), in PBEsol from the ground state's orbitals, and then in each other functional from the last one's. That aims at the state which grows out of the ground state, though where the hole pulls an empty level down, electrons can drift into it. Charges are Bader's, from critic2, and count the hole's own. They're only a rough guide to a shift, since a hole makes its atom's basin swell, and the border between two atoms of one element moves easily. So a species' gain of Bader electrons overstates what the hole draws from the slab, most of all where its atom is bonded to the surface. A bond here is a distance within about 0.4 Å of the sum of two covalent radii.", "scale": "", "known_errors": "Our lab check was on OH, water and small molecules on oxides, half of them on TiO₂. r²SCAN missed 14 measured shifts between two lines of one element in one sample by 0.30 eV on average, or 11% of their mean size (HSE06 by 0.31 eV and PBEsol by 0.29 eV), and by 1.1 at most, and had the right sign in 14 of the 14 of 0.2 eV or more. It missed 4 distances between lines of unlike elements by 0.34 eV on average, or 0.16% (HSE06 by 0.26 eV and PBEsol by 0.53 eV), and by 0.5 at most. That met our own marks. It had no case like this one, with such a species on this sort of substrate, so these values' errors may be larger. A transition metal's own line in a compound is less sure: r²SCAN missed 6 measured shifts of Ti, Cr, Fe and Co between gases by 0.45 eV on average, or 18% (HSE06 by 0.30 eV). The scale of Mo and Hf is set in a metallic crystal, and carries over to other materials less well. On such scales r²SCAN's binding energies of gases were off from measurements by -0.1 to +0.1 eV for Sn, -1.2 to -0.3 eV for Ti, -1.1 to -0.3 eV for Cr, +0.3 to +0.4 eV for Fe and +0.2 to +0.9 eV for Co (at most 0.3%), and no other element was tested. A distance between such a line and another element's has that error too, and shifts between like compounds should be surer. On the molecules by which we chose the PAW files, r²SCAN's shifts differed on average from those of all-electron PySCF, whose whole core relaxes, by 0.17 eV for Mo (3%; 4 molecules; 0.04 eV in the final-state part alone), 0.04 eV for N (1%; 8 molecules; 0.02 eV in the final-state part alone), 0.05 eV for C (1%; 10 molecules; 0.03 eV in the final-state part alone), 0.04 eV for Hf (2%; 3 molecules; 0.25 eV in the final-state part alone) and 0.03 eV for O (2%; 8 molecules; 0.05 eV in the final-state part alone). In tests on a few insulators and semiconductors, a line moved by 0.03 eV on average and 0.16 at most with the holes twice as far apart, at the same coverage (21 holes, in PBEsol); by 0.03 eV on average and 0.10 at most with a thicker slab (9 holes, in PBEsol); by 0.01 eV on average and 0.08 at most with a finer k-mesh (15 holes, in PBEsol); by 0.03 eV on average and 0.13 at most with a cutoff of 600 eV and exact projectors (9 holes, in r²SCAN). Between our thin slabs of one compound, the distance of the substrate's own lines from each other varies by up to about 0.4 eV (0.7 in SrTiO₃). No shift of a surface species from a free molecule was checked against measurements, and such a one also has the error of the face's vacuum level. The lines are for this coverage, and include the field of the species in the other cells. In three PBEsol tests outside metals, a quarter of the coverage moved a line by 0.14 to 0.37 eV, or 14 to 27% of the species' change to the vacuum level. A line also depends on its structure: bonds 0.02 Å shorter moved one molecule's Hf 4f by 0.22 eV.", "doubts_on_the_structure": ["With the adsorbate, r²SCAN+rVV10 has a magnetic state about 0.04 eV lower, which wasn't taken."], "substrate": {"about": "Its own lines are of a hole on one atom near the clean slab's middle, which is only 6 Å under its outermost atoms, moved by their initial-state shifts to the mean of that element's atoms there.", "binding_energy_eV": {"Hf 4f7/2": {"r²SCAN": 20.53, "HSE06": 20.5, "PBEsol": 20.19}, "O 1s": {"r²SCAN": 534.35, "HSE06": 534.35, "PBEsol": 534.51}}, "standard_deviation_of_those_atoms'_levels_in_r²SCAN_eV": {"Hf": 0.2, "O": 0.3}, "electronic_permittivity_in_the_slab's_middle_in_r²SCAN": 4.4, "change_of_the_vacuum_level_from_the_clean_face's_in_r²SCAN_eV": -0.42}, "lines": [{"line": "Mo 3d5/2", "atom": "Mo1", "which_is": "Mo in Mo(NMe2)4, bonded to 4 N, and to 2 O of the surface", "atoms_like_it_with_itself": 1, "bond_lengths_ang": {"N": [1.95, 1.96, 2.12, 2.22], "surface O": [2.19, 2.31]}, "height_over_the_clean_face's_outermost_heavy_atom_ang": 0.4, "binding_energy_eV": {"r²SCAN": 233.48, "HSE06": 234.04, "PBEsol": 233.2}, "shifts": [{"from": "free Mo(NMe2)4's Mo bonded to 4 N", "eV": {"r²SCAN": -0.01, "HSE06": 0.02, "PBEsol": -0.08}, "initial-state_part_in_r²SCAN_eV": 1.03, "final-state_part_in_r²SCAN_eV": -1.04}], "in_r²SCAN": {"bader_charge_without_and_with_the_hole_e": [1.97, 1.76], "species'_gain_of_bader_electrons_with_the_hole": 0.23, "correction_for_the_hole's_images_already_included_eV": 3.07}}, {"line": "N 1s", "atom": "N2", "which_is": "N in Mo(NMe2)4, bonded to 2 C and Mo, and to Hf of the surface", "atoms_like_it_with_itself": 1, "bond_lengths_ang": {"C": [1.47, 1.48], "Mo": [2.22], "surface Hf": [2.38]}, "height_over_the_clean_face's_outermost_heavy_atom_ang": -0.8, "binding_energy_eV": {"r²SCAN": 402.2, "HSE06": 402.31, "PBEsol": 402.36}, "shifts": [{"from": "free Mo(NMe2)4's N bonded to 2 C and Mo", "eV": {"r²SCAN": -0.86, "HSE06": -0.84, "PBEsol": -0.9}, "initial-state_part_in_r²SCAN_eV": 0.1, "final-state_part_in_r²SCAN_eV": -0.96}], "in_r²SCAN": {"bader_charge_without_and_with_the_hole_e": [-1.22, -1.18], "species'_gain_of_bader_electrons_with_the_hole": 0.18, "correction_for_the_hole's_images_already_included_eV": 2.91}}, {"line": "C 1s", "atom": "C3", "which_is": "C in Mo(NMe2)4, bonded to 3 H and N", "atoms_like_it_with_itself": 8, "bond_lengths_ang": {"H": [1.09, 1.1, 1.1], "N": [1.46]}, "height_over_the_clean_face's_outermost_heavy_atom_ang": 1.7, "binding_energy_eV": {"r²SCAN": 289.96, "HSE06": 289.99, "PBEsol": 289.91}, "shifts": [{"from": "free Mo(NMe2)4's C bonded to 3 H and N", "eV": {"r²SCAN": -0.62, "HSE06": -0.64, "PBEsol": -0.63}, "initial-state_part_in_r²SCAN_eV": 0.19, "final-state_part_in_r²SCAN_eV": -0.81}], "in_r²SCAN": {"bader_charge_without_and_with_the_hole_e": [0.38, -0.78], "species'_gain_of_bader_electrons_with_the_hole": 0.12, "range_of_the_like_atoms'_initial-state_shifts_from_this_one_eV": [-0.32, 0.47], "correction_for_the_hole's_images_already_included_eV": 3.13}}, {"line": "N 1s", "atom": "N4", "which_is": "N in Mo(NMe2)4, bonded to 2 C and Mo", "atoms_like_it_with_itself": 1, "bond_lengths_ang": {"C": [1.46, 1.46], "Mo": [2.12]}, "hydrogen_bonds": ["accepted from O, 1.62 Å from the H"], "height_over_the_clean_face's_outermost_heavy_atom_ang": 0.6, "binding_energy_eV": {"r²SCAN": 402.19, "HSE06": 402.26, "PBEsol": 402.38}, "shifts": [{"from": "free Mo(NMe2)4's N bonded to 2 C and Mo", "eV": {"r²SCAN": -0.87, "HSE06": -0.88, "PBEsol": -0.88}, "initial-state_part_in_r²SCAN_eV": -0.09, "final-state_part_in_r²SCAN_eV": -0.78}], "in_r²SCAN": {"bader_charge_without_and_with_the_hole_e": [-1.21, -1.17], "species'_gain_of_bader_electrons_with_the_hole": 0.17, "correction_for_the_hole's_images_already_included_eV": 3.04}}, {"line": "N 1s", "atom": "N5", "which_is": "N in Mo(NMe2)4, bonded to 2 C and Mo", "atoms_like_it_with_itself": 2, "bond_lengths_ang": {"C": [1.45, 1.46], "Mo": [1.95]}, "height_over_the_clean_face's_outermost_heavy_atom_ang": 0.9, "binding_energy_eV": {"r²SCAN": 402.51, "HSE06": 402.55, "PBEsol": 402.71}, "shifts": [{"from": "free Mo(NMe2)4's N bonded to 2 C and Mo", "eV": {"r²SCAN": -0.56, "HSE06": -0.59, "PBEsol": -0.55}, "initial-state_part_in_r²SCAN_eV": 0.47, "final-state_part_in_r²SCAN_eV": -1.03}], "in_r²SCAN": {"bader_charge_without_and_with_the_hole_e": [-1.11, -1.14], "species'_gain_of_bader_electrons_with_the_hole": 0.17, "range_of_the_like_atoms'_initial-state_shifts_from_this_one_eV": [0.0, 0.21], "correction_for_the_hole's_images_already_included_eV": 3.07}}, {"line": "Hf 4f7/2", "atom": "Hf6", "which_is": "surface Hf bonded to 6 O, and to N of the species", "atoms_like_it_with_itself": 1, "bond_lengths_ang": {"O": [2.06, 2.11, 2.14, 2.16, 2.21, 2.28], "species N": [2.38]}, "height_over_the_clean_face's_outermost_heavy_atom_ang": -2.9, "doubt": "Its energy was slow to settle, probably as electrons drifted into a level that the hole pulls down. So every functional's value may include some or all of that transfer, and a measured line may be split, or lie higher. ", "binding_energy_eV": {"r²SCAN": 20.74, "HSE06": 20.94, "PBEsol": 20.42}, "shifts": [{"from": "the substrate's own line", "eV": {"r²SCAN": 0.21, "HSE06": 0.45, "PBEsol": 0.23}, "initial-state_part_in_r²SCAN_eV": 0.42, "final-state_part_in_r²SCAN_eV": -0.21}], "in_r²SCAN": {"bader_charge_without_and_with_the_hole_e": [2.66, 2.69], "correction_for_the_hole's_images_already_included_eV": 2.8}}, {"line": "O 1s", "atom": "O7", "which_is": "surface O bonded to H and Hf, and to Mo of the species", "atoms_like_it_with_itself": 2, "bond_lengths_ang": {"H": [0.96], "Hf": [2.09], "species Mo": [2.19]}, "height_over_the_clean_face's_outermost_heavy_atom_ang": -0.1, "binding_energy_eV": {"r²SCAN": 536.0, "HSE06": 536.02, "PBEsol": 536.03}, "shifts": [{"from": "the substrate's own line", "eV": {"r²SCAN": 1.65, "HSE06": 1.67, "PBEsol": 1.52}, "initial-state_part_in_r²SCAN_eV": 0.71, "final-state_part_in_r²SCAN_eV": 0.94}], "in_r²SCAN": {"bader_charge_without_and_with_the_hole_e": [-1.31, -0.82], "correction_for_the_hole's_images_already_included_eV": 2.94}}], "agreement_of_the_functionals": {"shifts_whose_sign_they_agree_on": 6, "shifts_whose_sign_they_disagree_on": 0, "other_shifts_within_0.1_eV_of_zero_in_one_or_more": 1, "their_mean_span": "0.09 eV, or 13% of the shifts' mean size"}, "clean_face's_top_atoms'_binding_energies_in_r²SCAN_eV": ["O bonded to H and 2 Hf, 2.6 Å deep: 535.39", "O bonded to H and 2 Hf, 1.3 Å deep: 536.52", "Hf bonded to 6 O, 3.3 Å deep: 20.79", "O bonded to H and Hf, 1.5 Å deep: 535.20", "Hf bonded to 7 O, 3.3 Å deep: 20.74", "O bonded to 3 Hf, 3.4 Å deep: 534.43", "O bonded to 4 Hf, 3.5 Å deep: 533.94", "O bonded to 4 Hf, 3.2 Å deep: 534.44"], "structure": {"about": "In Å, with z along the outward normal. The atoms with lines are numbered, and the rest of the species and the slab's nearest atoms follow.", "cell_ang": [[11.045, 0.0, 0.0], [-0.301, 10.819, 0.0], [0.0, 0.0, 27.0]], "atoms": ["Mo1 0.00 0.00 0.00", "N2 1.54 -1.06 -1.20", "C3 -2.80 0.11 1.23", "N4 -1.98 0.73 0.20", "N5 0.93 1.65 0.48", "Hf6 1.04 -0.28 -3.40", "O7 -1.18 -1.77 -0.53", "C 1.80 2.46 -0.35", "C 0.79 2.30 1.77", "H 2.82 2.47 0.05", "H 1.46 3.51 -0.39", "H 1.84 2.07 -1.37", "H 0.15 1.71 2.43", "H 0.35 3.30 1.66", "H 1.77 2.44 2.26", "C -2.20 2.16 0.24", "H -1.61 2.68 -0.51", "H -1.95 2.59 1.23", "H -3.26 2.39 0.06", "H -3.83 0.50 1.18", "H -2.87 -0.96 1.09", "H -2.43 0.31 2.25", "C 1.60 -0.63 2.51", "N 0.39 -0.87 1.71", "C -0.32 -1.98 2.33", "H 2.21 -1.54 2.57", "H 2.20 0.15 2.07", "H 1.33 -0.35 3.54", "H 0.18 -2.94 2.14", "H -1.36 -2.04 2.00", "H -0.36 -1.85 3.42", "C 1.52 -2.53 -1.12", "C 2.86 -0.68 -0.66", "H 0.70 -2.95 -1.70", "H 1.45 -2.87 -0.07", "H 2.45 -2.95 -1.53", "H 3.02 0.39 -0.69", "H 3.66 -1.15 -1.24", "H 2.97 -1.02 0.37", "H -1.42 -2.27 0.25", "H -2.77 0.06 -1.06", "H -0.33 2.73 -2.10", "O 3.09 -0.12 -3.37", "H -0.70 -4.11 -0.70", "Hf -2.22 -2.37 -2.25", "O -0.58 -1.62 -3.17", "H -3.87 3.70 -1.51", "O 0.39 -0.14 -5.43", "O -0.28 0.85 -2.12", "O 1.54 1.78 -4.03", "O 1.89 -2.27 -4.13", "O -0.21 3.69 -2.29", "H -0.63 -2.03 -4.12", "O -1.42 -4.27 -1.31", "H -1.19 0.67 -2.38", "O 5.39 -1.91 -3.10", "O -3.30 3.70 -2.28", "O -3.21 -0.48 -1.84", "O 3.23 3.55 -3.55", "O -0.13 5.73 -3.83", "H -4.74 -2.76 -1.36", "Hf 1.22 3.98 -3.80", "Hf 3.83 -1.81 -4.37"]}, "run_times": ["the ground state of a slab in VASP, in PBEsol and then r²SCAN and then HSE06, with its answer to a field (142 atoms): 4,200 s on 16 vCPUs (AMD EPYC).", "a core hole of a slab in VASP, in PBEsol and then r²SCAN and then HSE06, 7 runs (142 atoms): 1,390 to 11,583 s each on 16 vCPUs (AMD EPYC, Intel Xeon)."]}